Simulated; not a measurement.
{"formula": "KInW2O8", "space_group": "P-3m1", "property": "lattice thermal conductivity", "of": {"temperature_K": 300}, "method": {"name": "harmonic phonons by finite displacements in r²SCAN", "program": "Our DFT code for the forces and phonopy 4.13 for the interpolation, with our own scripts for the force constants and sums", "known_error": "In our tests of r²SCAN, 11 of 136 crystals with a measured structure had an imaginary mode, and in 7 crystals whose lowest mode was at 20i to 73i cm⁻¹, VASP's lay within 9 cm⁻¹ of it."}, "notes": ["The values leave out spin–orbit coupling.", "The remaining notes are on the crystal's structure and ground state.", "A real form can lie above another if it is made at high pressure or temperature. DFT can also misrank two forms, as r²SCAN puts rutile above anatase, and hcp Co above bcc.", "In a wide-gap oxide of Ti, V, Nb, Ta, Mo or W, the gap in r²SCAN is typically 0 to 15% below the measured edge of absorption, by our tests."], "caution": "Some of these results are doubtful; see the notes after them.", "structure": {"cell": {"a": 5.853, "c": 7.198}, "sites": [["K", "1a", 0, 0, 0], ["In", "1b", 0, 0, 0.5], ["W", "2d", "1/3", "2/3", 0.2409], ["O", "2d", "1/3", "2/3", 0.9996], ["O", "6i", 0.1659, 0.8341, 0.3187]], "relaxed_in": "r²SCAN", "starting_structure": "a measured one from the Crystallography Open Database"}, "values": {"conductivity_W_per_m_K": null}, "ground_state": {"method": "r²SCAN", "program": "our DFT code", "energy_above_hull_meV_per_atom": 34, "magnetic_order": "none"}, "notes_on_the_results": {"notes": ["No conductivity was calculated, since the Boltzmann equation needs every phonon to be real.", "There are imaginary modes at 2 of the 4 wavevectors that were calculated. The lowest calculated mode is 40i cm⁻¹ at A. It has 48% of its kinetic energy on O, 34% on K and 18% on W, and moves the atoms mostly perpendicular to c. K moves furthest. So the crystal would distort at 0 K, unless zero-point motion prevents it. Heat can make such a structure stable, which harmonic phonons can't show.", "The remaining notes are on the crystal's structure and ground state.", "The crystal's relaxation began in space group P-3c1 with 24 atoms in the primitive cell, and ended within 0.03 Å of the higher symmetry of space group P-3m1.", "The crystal lies 34 meV per atom above another structure of this formula, one built by analogy in space group C2/c."]}, "run_times": {"this_property": ["Our DFT code, r²SCAN single point, 13 runs (12 atoms, 4×4×4 k-mesh): 11 to 30 s each on 4 vCPUs, summing to 5.5 min.", "Our DFT code, r²SCAN single point, 29 runs (24 atoms, 32 k-points): 7 to 15 s each on 16 vCPUs (AMD EPYC), summing to 5.2 min.", "Our DFT code, r²SCAN DFPT permittivity and Born charges with their ground state (12 atoms, 4×4×4 k-mesh, further k-points of its own for the field's response): 9 s on 16 vCPUs (AMD EPYC).", "phonopy, phonon spectrum and thermal properties from given force constants (12 atoms): 3 s on 4 vCPUs (AMD EPYC).", "phonopy, phonon density of states from given force constants (12 atoms): 3 s on 4 vCPUs (AMD EPYC).", "Together these used 1.8 vCPU-hours."]}}